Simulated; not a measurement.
{"formula": "SrLaAgIn", "space_group": "F-43m", "property": "optical response and colour of a metal", "method": {"name": "r²SCAN", "program": "dft", "known_error": "In our tests on 21 metals, its reflectance near 633 nm missed the measured one by 4 percentage points in the median, but by 19 to 28 in copper, TiN and AuAl₂, and in an earlier test by 38 in VN."}, "notes": ["The spectrum is that of independent particles, without local fields or spin–orbit coupling. The free electrons' damping isn't calculated, but taken as 0.1 eV. The transitions between bands are smeared by 0.1 eV, and their lifetimes, which would smooth peaks and dips, are left out.", "A reflectance is a flat surface's at normal incidence, and the colour is that of its mirror reflection in daylight. They and ε are means over polarisations. The film is free-standing and has that mean ε, and the sunlight is AM1.5G. The sphere is far smaller than the wavelength, and a value for a range is a mean over photon energy.", "r²SCAN puts the filled d bands of Ag too high, so any transitions from them begin too low, in a true metal by some tenths of an eV. r²SCAN misplaces the f levels of La, so the transitions from or to them are unreliable.", "The lowest plasmon is taken as the first energy at which ε₁ rises through zero with an ε₂ under 2, or under 5 if that zero is sharp. The strongest peak of energy loss can lie far higher. Over 8 eV ε₁ often grazes zero, so the plasmon can be many eV wide, and another zero could have counted. Its energy hasn't been tested against measurement."], "values": {"unscreened_plasma_energy_of_free_electrons_eV": 3.9, "lowest_plasmon_eV": 10.48, "interband_onset_eV": null, "reflectance_percent": {"450 nm": 50, "550 nm": 65, "633 nm": 56, "650 nm": 56}, "permittivity_at_633_nm": {"ε1": -2.7, "ε2": 20}, "interband_ε2": {"0.5 eV": 13, "0.75 eV": 30, "1 eV": 28, "1.25 eV": 17, "1.5 eV": 18, "2 eV": 20, "3 eV": 4.9, "5 eV": 5.8}, "plasmonic_quality_−ε1/ε2_at_633_nm": 0.13, "colour_CIELAB": {"L*": 83, "a*": -9, "b*": 11, "C*": 14}, "sunlight_absorbed_by_an_opaque_piece_percent": 44, "daylight_through_a_10_nm_film_percent": 28, "absorption_of_a_small_sphere_in_water_um2_per_um3": {"400 to 700 nm": 30, "700 to 1350 nm": 6.7}, "mean_interband_ε2_from_800_to_2500_nm": 22}, "structure": {"cell": {"a": 7.867}, "sites": [["Sr", "4a", 0, 0, 0], ["La", "4b", 0.5, 0.5, 0.5], ["Ag", "4c", 0.25, 0.25, 0.25], ["In", "4d", 0.75, 0.75, 0.75]], "relaxed_in": "r²SCAN", "starting_structure": "a calculated one from the Alexandria database"}, "ground_state": {"method": "r²SCAN", "program": "dft", "energy_above_hull_meV_per_atom": 54, "magnetic_order": "none"}, "notes_on_the_results": {"notes": ["The mean ε₁ first rises through zero at 0.65 eV, but with an ε₂ of 24 that is too damped to count as a plasmon. The lowest zero that is sharp, or has little loss, is the plasmon at 10.48 eV.", "Up to 8 eV, the mean ε₂ of the transitions between bands has local peaks of 36 at 0.9 eV, 21 at 1.8 eV, 9.6 at 3.8 eV and 3.0 at 7.0 eV. It is already over 1 at 0.3 eV, the lowest energy that is looked at, so no onset is given. A clear window, in which it stays under 1 just above the plasmon, is looked for only where the plasmon lies under 5 eV.", "Between 0.5 and 5 eV, a small sphere of it in water absorbs with its most prominent peak at 2.92 eV, where its cross-section for each volume is 57 μm² per μm³ and ε is −2.1 + 5.1i. By 5 eV that cross-section has risen further, to 81. The sphere's plasmon needs ε₁ near −3.5 and a small ε₂."]}, "run_times": {"this_property": ["r²SCAN single point with independent-particle optics (4 atoms, 8×8×8 k-mesh, 78 bands, k·p interpolation between the k-points): 23 s on 4 vCPUs (AMD EPYC)."]}}